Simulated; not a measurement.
{"formula": "C7H9Br4NTi", "space_group": "Aea2", "property": "Bader charges", "method": {"name": "r²SCAN+rVV10, with Bader's analysis of the density", "program": "our DFT code", "known_error": "In our tests on over 100 crystals, our DFT code's and VASP's mean charges of an element differed by 0.01 e in the median, and by about 0.3 e at most, in perchlorates, where our DFT code's match a calculation with all the electrons."}, "notes": ["Sites are numbered by element in the order of the structure's list, and are given only where an element's atoms differ by 0.05 e or more.", "A Bader charge is not an oxidation state: in a salt it's usually smaller, and in an alloy it also counts how the atoms share the space.", "Our own script averages the atoms' charges, and gives any maximum of the density on a bond between two like atoms of a non-metal or metalloid to those atoms.", "The remaining notes are on the crystal's structure and ground state.", "In a crystal of molecules, the gap in r²SCAN+rVV10 was typically 35 to 45% narrower than by G₀W₀ in our tests."], "values": {"mean_charges_e": {"N": -1.38, "H": 0.06, "Ti": 1.94, "C": 0.13, "Br": -0.51}, "charges_of_unlike_sites_e": {"C1": -0.02, "C2": 0.51, "C3": 0.0, "C4": -0.04, "Br1": -0.48, "Br2": -0.53}, "mean_basin_volumes_Å3": {"N": 12.1, "H": 6.4, "Ti": 9.3, "C": 10.2, "Br": 38.7}}, "structure": {"cell": {"a": 10.966, "b": 11.601, "c": 9.777}, "sites": [["N", "4a", 0, 0, 0], ["H", "4a", 0, 0, 0.3927], ["H", "8b", 0.0542, 0.2197, 0.9175], ["H", "8b", 0.1052, 0.1565, 0.262], ["H", "8b", 0.1574, 0.2427, 0.0531], ["H", "8b", 0.1921, 0.1408, 0.9244], ["Ti", "4a", 0, 0, 0.7779], ["C", "4a", 0, 0, 0.2819], ["C", "8b", 0.0572, 0.0856, 0.0682], ["C", "8b", 0.0584, 0.0869, 0.2101], ["C", "8b", 0.1185, 0.1772, 0.9864], ["Br", "8b", 0.0946, 0.133, 0.6283], ["Br", "8b", 0.1852, 0.3869, 0.3175]], "relaxed_in": "r²SCAN+rVV10", "starting_structure": "a measured one from the Crystallography Open Database"}, "ground_state": {"method": "r²SCAN+rVV10", "program": "our DFT code", "energy_above_hull_meV_per_atom": 111, "magnetic_order": "none"}, "notes_on_the_results": {"notes": ["The remaining notes are on the crystal's structure and ground state.", "The crystal's relaxation began in space group C2 with 44 atoms in the primitive cell, and ended within 0.03 Å of the higher symmetry of space group Aea2."]}, "run_times": {"this_property": ["Our DFT code, r²SCAN+rVV10 single point with Bader charges (44 atoms, 72 k-points): 45 s on 16 vCPUs (AMD EPYC)."]}}